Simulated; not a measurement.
{"pair": "N–Os", "atomic_numbers": [7, 76], "series": ["Short-range repulsion between N and another atom", "Short-range repulsion between Os and another atom"], "about": "The energy of two neutral atoms as they're pushed together, over that of the separate atoms in the same method. It sets how an ion scatters and slows in plasma etching, sputtering and implantation. Each value is that of the lowest electronic state found with the nuclei at rest. A real collision can be too fast to stay in that state, and can eject electrons, and in a solid the neighbours change the last few eV.", "method": "All-electron calculations in PySCF, spin-unrestricted, with scalar relativity (spin-free X2C), Gaussian nuclei, density fitting and no spin–orbit coupling. The basis is Dyall's uncontracted all-electron triple-zeta one, to which we added even-tempered diffuse functions, and d and f functions in its gaps. It has no counterpoise correction. Of the functionals, r²SCAN is the main one, and only ωB97M-V has a term for dispersion.", "search": "At each distance r²SCAN searched the spins and the numbers of filled σ, π, δ and φ orbitals, in the like double-zeta basis, with real orbitals and the symmetry C2v. It moved one electron at a time, tried the neighbouring distances' configurations and orbitals, and tried opposite spins on the two atoms. The other methods ranked up to twelve of its configurations within 2 eV of its lowest, in that basis. Its own lowest few and each of theirs were then run in the triple-zeta basis, where each method gives its lowest. They all start from r²SCAN's orbitals, so they can miss a state that it puts higher or lacks, as where Hartree–Fock would part the two spins further, or slide into another of the same symmetry. No solution's stability was tested, so one may be a saddle point, and too high. For each free atom, up to eight within 2 eV were run in every method. A d-block atom was also run from every high-spin filling of its s and d orbitals, and of their hybrids. Under about 100 eV, Hartree–Fock then made a like search of its own for the pair, and gives the lower of its two results. MP2 and CCSD(T) weren't run on that search's states.", "correlated_methods": "CCSD(T) is unrestricted MP2 in the triple-zeta basis, plus the difference between CCSD(T) and MP2 in the double-zeta one, without its highest empty orbitals. For the pair it's the lowest over the configurations that are lowest in r²SCAN, ωB97M-V or MP2. A run with an amplitude over 0.6 has broken down, and isn't counted, for the pair or for an atom. CCSD(T) also needs the same Hartree–Fock determinant in both bases. So under 100 eV it isn't given where a jump in the difference between their MP2 correlation energies suggests otherwise, as at about 0.2% of points. MP2 and CCSD(T) correlate the outer 35 of the 83 electrons, and are given only at distances where a gap still lies between those and the rest. In MP2 tests of four heavy pairs that freeze shallow shells, that raised the repulsion by up to 4% at 20 to 110 eV, and by up to 16% at a few eV.", "formulas": "ZBL, Kr–C and Molière aren't calculations of this pair. They're the general screened Coulomb formulas that simulators of sputtering and implantation use, with the last two on Firsov's screening length, as in SDTrimSP's manual (Mutzke et al., report IPP 2019-02).", "numerical_checks": "A sample of 89 pairs was searched again, about twice as widely. Atoms with open d shells are the hardest to search, and there is one such atom in 39 of those pairs, and two in 14. Of the sample's 1845 distances, the second search was over 0.05 eV lower at 5 (at worst by 0.08 eV, for Mg–La at 2.2 Å, or 4% of its energy of 2.11 eV), and the first at 4 (at worst by 0.12 eV, for Br–Zr at 2 Å, or 7.1% of its energy of -1.67 eV). At 24 test geometries of 12 pairs, a much finer grid, exact integrals on the same density, and dropping fewer nearly dependent functions each moved r²SCAN's repulsion by at most 0.004 eV, and at most 0.7%.", "lab_check": "This sort of pair hasn't been checked against measurements, which we have only for pairs of noble gases. Pairs of noble gases missed our check against 26 curves of 14 pairs, which were fitted to the scattering of fast beams between 1954 and 1974, and mostly come from one review (Leonas, Sov. Phys. Usp. 15, 266 (1973)). At the middles of those curves, from 0.4 to 78 eV, r²SCAN's closest approach is off by a mean 5.4% (the mark was 5%, the signed mean is +3.7% and the worst 13%), CCSD(T)'s by 5.4% and the ZBL formula's by 9.7%. In its changes between pairs, of a mean 0.61 Å, r²SCAN is off by 21% (the mark was a third), with the right sign in 219 of the 222 over 0.1 Å.", "doubts": ["All the methods lack spin–orbit coupling, which is strong in Os. In rough tests of six pairs with W, Pt, Pb or Bi (smeared r²SCAN without spin, in the double-zeta basis), it raised the repulsion by 8 to 48% at 2 to 5 eV, and moved it by up to 5% near 35 eV, and by at most 0.6% over 200 eV. So the last few eV are probably too low, and the free atom's spin needn't be the real one's."], "free_atoms_in_r²SCAN": {"N": {"spin": 3, "highest_filled_level_eV": -8.89}, "Os": {"spin": 4, "highest_filled_level_eV": -5.02}}, "energies_eV": [{"distance_Å": 0.2, "r²SCAN": 8347.9, "LDA": 8341.1, "PBE0": 8346.3, "ωB97M-V": 8347.3, "Hartree–Fock": 8344.9, "MP2": 8344.4, "CCSD(T)": 8344.8, "ZBL": 9417.5, "Kr–C": 8812.8, "Molière": 8599.0}, {"distance_Å": 0.25, "r²SCAN": 5118.1, "LDA": 5111.2, "PBE0": 5117.3, "ωB97M-V": 5118.8, "Hartree–Fock": 5118.2, "ZBL": 5799.4, "Kr–C": 5429.0, "Molière": 5437.4}, {"distance_Å": 0.3, "r²SCAN": 3332.4, "LDA": 3325.7, "PBE0": 3332.3, "ωB97M-V": 3333.9, "Hartree–Fock": 3336.2, "MP2": 3332.2, "CCSD(T)": 3333.6, "ZBL": 3780.6, "Kr–C": 3540.6, "Molière": 3673.6}, {"distance_Å": 0.35, "r²SCAN": 2232.4, "LDA": 2226.6, "PBE0": 2232.4, "ωB97M-V": 2233.5, "Hartree–Fock": 2236.2, "MP2": 2230.7, "CCSD(T)": 2232.5, "ZBL": 2571.0, "Kr–C": 2404.7, "Molière": 2597.3}, {"distance_Å": 0.4, "r²SCAN": 1538.9, "LDA": 1533.8, "PBE0": 1538.8, "ωB97M-V": 1539.8, "Hartree–Fock": 1542.2, "MP2": 1536.6, "CCSD(T)": 1538.2, "ZBL": 1807.1, "Kr–C": 1684.7, "Molière": 1896.0}, {"distance_Å": 0.45, "r²SCAN": 1092.8, "LDA": 1088.0, "PBE0": 1092.7, "ωB97M-V": 1093.6, "Hartree–Fock": 1096.2, "MP2": 1090.6, "CCSD(T)": 1092.1, "ZBL": 1304.5, "Kr–C": 1210.0, "Molière": 1416.3}, {"distance_Å": 0.5, "r²SCAN": 794.7, "LDA": 790.1, "PBE0": 794.6, "ωB97M-V": 795.4, "Hartree–Fock": 798.3, "MP2": 792.8, "CCSD(T)": 794.2, "ZBL": 962.5, "Kr–C": 887.1, "Molière": 1076.1}, {"distance_Å": 0.6, "r²SCAN": 435.9, "LDA": 431.8, "PBE0": 435.8, "ωB97M-V": 436.8, "Hartree–Fock": 440.3, "MP2": 434.5, "CCSD(T)": 435.9, "ZBL": 551.6, "Kr–C": 501.3, "Molière": 643.9}, {"distance_Å": 0.7, "r²SCAN": 240.9, "LDA": 237.4, "PBE0": 240.7, "ωB97M-V": 241.5, "Hartree–Fock": 245.1, "MP2": 239.6, "CCSD(T)": 241.0, "ZBL": 333.1, "Kr–C": 298.3, "Molière": 398.2}, {"distance_Å": 0.8, "r²SCAN": 132.8, "LDA": 129.8, "PBE0": 132.6, "ωB97M-V": 133.2, "Hartree–Fock": 136.6, "MP2": 131.7, "CCSD(T)": 133.0, "ZBL": 209.0, "Kr–C": 184.6, "Molière": 251.8}, {"distance_Å": 0.9, "r²SCAN": 72.61, "LDA": 69.84, "PBE0": 72.36, "ωB97M-V": 72.78, "Hartree–Fock": 76.32, "MP2": 71.72, "CCSD(T)": 72.86, "ZBL": 135.1, "Kr–C": 117.6, "Molière": 161.9}, {"distance_Å": 1.0, "r²SCAN": 38.43, "LDA": 35.79, "PBE0": 38.17, "ωB97M-V": 38.52, "Hartree–Fock": 42.37, "MP2": 37.69, "CCSD(T)": 38.78, "ZBL": 89.53, "Kr–C": 76.67, "Molière": 105.4}, {"distance_Å": 1.1, "r²SCAN": 18.57, "LDA": 16.0, "PBE0": 18.35, "ωB97M-V": 18.65, "Hartree–Fock": 22.91, "MP2": 17.88, "CCSD(T)": 18.99, "ZBL": 60.54, "Kr–C": 50.82, "Molière": 69.31}, {"distance_Å": 1.2, "r²SCAN": 6.942, "LDA": 4.397, "PBE0": 6.773, "ωB97M-V": 7.051, "Hartree–Fock": 11.74, "MP2": 6.196, "CCSD(T)": 7.371, "ZBL": 41.68, "Kr–C": 34.14, "Molière": 45.96}, {"distance_Å": 1.3, "r²SCAN": 0.099, "LDA": -2.231, "PBE0": 0.183, "ωB97M-V": 0.45, "Hartree–Fock": 5.513, "MP2": -0.734, "CCSD(T)": 0.49, "ZBL": 29.17, "Kr–C": 23.17, "Molière": 30.7}, {"distance_Å": 1.4, "r²SCAN": -3.662, "LDA": -5.905, "PBE0": -3.477, "ωB97M-V": -3.183, "Hartree–Fock": 2.127, "MP2": -4.687, "CCSD(T)": -3.336, "ZBL": 20.72, "Kr–C": 15.86, "Molière": 20.62}, {"distance_Å": 1.5, "r²SCAN": -5.386, "LDA": -7.591, "PBE0": -5.124, "ωB97M-V": -4.811, "Hartree–Fock": 0.656, "MP2": -6.165, "CCSD(T)": -5.125, "ZBL": 14.92, "Kr–C": 10.93, "Molière": 13.93}], "closest_approach": {"about": "The turning point of a head-on collision with that energy in the centre-of-mass frame, by interpolating each method's energies.", "values": [{"energy_eV": 1, "distance_Å": {"r²SCAN": 1.283, "LDA": 1.244, "PBE0": 1.284, "ωB97M-V": 1.289, "Hartree–Fock": 1.466, "MP2": 1.269, "CCSD(T)": 1.29, "ZBL": 2.483, "Kr–C": 2.172, "Molière": 2.196}, "formulas'_errors_in_%_of_r²SCAN's_distance": {"ZBL": 93.5, "Kr–C": 69.3, "Molière": 71.2}, "of_the_methods_but_Hartree–Fock": {"spread_in_%_of_r²SCAN's_distance": 3.6, "against_ZBL": "all stop the atoms closer together"}}, {"energy_eV": 3, "distance_Å": {"r²SCAN": 1.25, "LDA": 1.217, "PBE0": 1.25, "ωB97M-V": 1.254, "Hartree–Fock": 1.366, "MP2": 1.24, "CCSD(T)": 1.257, "ZBL": 2.049, "Kr–C": 1.858, "Molière": 1.901}, "formulas'_errors_in_%_of_r²SCAN's_distance": {"ZBL": 63.8, "Kr–C": 48.6, "Molière": 52.0}, "of_the_methods_but_Hartree–Fock": {"spread_in_%_of_r²SCAN's_distance": 3.2, "against_ZBL": "all stop the atoms closer together"}}, {"energy_eV": 10, "distance_Å": {"r²SCAN": 1.168, "LDA": 1.145, "PBE0": 1.166, "ωB97M-V": 1.169, "Hartree–Fock": 1.222, "MP2": 1.161, "CCSD(T)": 1.172, "ZBL": 1.627, "Kr–C": 1.524, "Molière": 1.585}, "formulas'_errors_in_%_of_r²SCAN's_distance": {"ZBL": 39.3, "Kr–C": 30.5, "Molière": 35.7}, "of_the_methods_but_Hartree–Fock": {"spread_in_%_of_r²SCAN's_distance": 2.3, "against_ZBL": "all stop the atoms closer together"}}, {"energy_eV": 30, "distance_Å": {"r²SCAN": 1.036, "LDA": 1.024, "PBE0": 1.035, "ωB97M-V": 1.037, "Hartree–Fock": 1.057, "MP2": 1.033, "CCSD(T)": 1.038, "ZBL": 1.292, "Kr–C": 1.233, "Molière": 1.306}, "formulas'_errors_in_%_of_r²SCAN's_distance": {"ZBL": 24.7, "Kr–C": 19.0, "Molière": 26.0}, "of_the_methods_but_Hartree–Fock": {"spread_in_%_of_r²SCAN's_distance": 1.3, "against_ZBL": "all stop the atoms closer together"}}, {"energy_eV": 100, "distance_Å": {"r²SCAN": 0.847, "LDA": 0.843, "PBE0": 0.847, "ωB97M-V": 0.848, "Hartree–Fock": 0.854, "MP2": 0.846, "CCSD(T)": 0.848, "ZBL": 0.973, "Kr–C": 0.937, "Molière": 1.012}, "formulas'_errors_in_%_of_r²SCAN's_distance": {"ZBL": 14.8, "Kr–C": 10.6, "Molière": 19.5}, "of_the_methods_but_Hartree–Fock": {"spread_in_%_of_r²SCAN's_distance": 0.6, "against_ZBL": "all stop the atoms closer together"}}, {"energy_eV": 300, "distance_Å": {"r²SCAN": 0.663, "LDA": 0.661, "PBE0": 0.663, "ωB97M-V": 0.663, "Hartree–Fock": 0.665, "MP2": 0.662, "CCSD(T)": 0.663, "ZBL": 0.722, "Kr–C": 0.699, "Molière": 0.761}, "formulas'_errors_in_%_of_r²SCAN's_distance": {"ZBL": 8.9, "Kr–C": 5.4, "Molière": 14.8}, "of_the_methods_but_Hartree–Fock": {"spread_in_%_of_r²SCAN's_distance": 0.4, "against_ZBL": "all stop the atoms closer together"}}, {"energy_eV": 1000, "distance_Å": {"r²SCAN": 0.4636, "LDA": 0.4629, "PBE0": 0.4636, "ωB97M-V": 0.4638, "Hartree–Fock": 0.4642, "MP2": 0.4633, "CCSD(T)": 0.4635, "ZBL": 0.4935, "Kr–C": 0.4803, "Molière": 0.514}, "formulas'_errors_in_%_of_r²SCAN's_distance": {"ZBL": 6.4, "Kr–C": 3.6, "Molière": 10.8}, "of_the_methods_but_Hartree–Fock": {"spread_in_%_of_r²SCAN's_distance": 0.2, "against_ZBL": "all stop the atoms closer together"}}, {"energy_eV": 3000, "distance_Å": {"r²SCAN": 0.3128, "LDA": 0.3125, "PBE0": 0.3128, "ωB97M-V": 0.3129, "Hartree–Fock": 0.313, "MP2": 0.3129, "CCSD(T)": 0.3129, "ZBL": 0.3294, "Kr–C": 0.3209, "Molière": 0.3286}, "formulas'_errors_in_%_of_r²SCAN's_distance": {"ZBL": 5.3, "Kr–C": 2.6, "Molière": 5.0}, "of_the_methods_but_Hartree–Fock": {"spread_in_%_of_r²SCAN's_distance": 0.1, "against_ZBL": "all stop the atoms closer together"}}]}, "momentum_transfer_cross_section": {"about": "The classical scattering integral of 1 − cos θ over the impact area, at that energy in the centre-of-mass frame, by our own quadrature. A calculated curve counts only where it's positive, so the pair's attraction is left out. The nuclear stopping is the energy that the moving atom loses to one at rest, integrated over the impact area, and so is that area times half its loss in a head-on collision. It's for the elements' mean masses, and leaves out electronic stopping.", "values": [{"energy_eV": 100, "area_Å²": {"r²SCAN": 2.61, "LDA": 2.57, "PBE0": 2.6, "ωB97M-V": 2.61, "MP2": 2.59, "CCSD(T)": 2.61, "ZBL": 3.55, "Kr–C": 3.29, "Molière": 3.78}, "formulas'_errors_in_%_of_r²SCAN's_area": {"ZBL": 36.1, "Kr–C": 26.1, "Molière": 45.2}, "nuclear_stopping": {"N on Os": {"energy_in_the_laboratory_eV": 107, "eV_Å²": {"r²SCAN": 35.7, "ZBL": 48.6}}, "Os on N": {"energy_in_the_laboratory_eV": 1458, "eV_Å²": {"r²SCAN": 485.0, "ZBL": 661.0}}}}, {"energy_eV": 300, "area_Å²": {"r²SCAN": 1.66, "LDA": 1.65, "PBE0": 1.66, "ωB97M-V": 1.66, "MP2": 1.66, "CCSD(T)": 1.66, "ZBL": 2.02, "Kr–C": 1.89, "Molière": 2.24}, "formulas'_errors_in_%_of_r²SCAN's_area": {"ZBL": 21.7, "Kr–C": 13.9, "Molière": 34.7}, "nuclear_stopping": {"N on Os": {"energy_in_the_laboratory_eV": 322, "eV_Å²": {"r²SCAN": 68.3, "ZBL": 83.1}}, "Os on N": {"energy_in_the_laboratory_eV": 4374, "eV_Å²": {"r²SCAN": 928.0, "ZBL": 1130.0}}}}, {"energy_eV": 1000, "area_Å²": {"r²SCAN": 0.871, "LDA": 0.868, "PBE0": 0.871, "ωB97M-V": 0.872, "MP2": 0.87, "CCSD(T)": 0.871, "ZBL": 0.99, "Kr–C": 0.934, "Molière": 1.1}, "formulas'_errors_in_%_of_r²SCAN's_area": {"ZBL": 13.6, "Kr–C": 7.3, "Molière": 25.7}, "nuclear_stopping": {"N on Os": {"energy_in_the_laboratory_eV": 1074, "eV_Å²": {"r²SCAN": 119.0, "ZBL": 136.0}}, "Os on N": {"energy_in_the_laboratory_eV": 14581, "eV_Å²": {"r²SCAN": 1620.0, "ZBL": 1840.0}}}}, {"energy_eV": 3000, "area_Å²": {"r²SCAN": 0.417, "LDA": 0.417, "PBE0": 0.417, "ωB97M-V": 0.418, "MP2": 0.417, "CCSD(T)": 0.417, "ZBL": 0.465, "Kr–C": 0.442, "Molière": 0.486}, "formulas'_errors_in_%_of_r²SCAN's_area": {"ZBL": 11.4, "Kr–C": 5.8, "Molière": 16.3}, "nuclear_stopping": {"N on Os": {"energy_in_the_laboratory_eV": 3221, "eV_Å²": {"r²SCAN": 172.0, "ZBL": 191.0}}, "Os on N": {"energy_in_the_laboratory_eV": 43743, "eV_Å²": {"r²SCAN": 2330.0, "ZBL": 2600.0}}}}]}, "electronic_states": {"about": "In r²SCAN. The screening is the energy as a share of the bare nuclei's repulsion. The spin is the excess of electrons with one spin over those with the other, or 2S. Where S² is well over S(S + 1), the determinant mixes several spin states, and its spin needn't be the true ground state's. Other methods' spins are given where their lowest configuration's differs. A dipole is positive if the second atom's end is. The next configuration's energy is over the lowest's, and is given only where one that was run lies within 1 eV. It has to differ in its numbers of σ, π, δ or φ electrons, or of doubly filled orbitals.", "values": [{"distance_Å": 0.2, "screening": 0.218, "electrons": "30 σ, 33 π, 16 δ, 4 φ", "spin": 1, "S²": 0.76, "highest_filled_level_eV": -4.25, "dipole_D": -1.37, "spin_in_other_methods": {"Hartree–Fock": 3}, "next_configuration_eV": 0.39, "starts_tried": 8}, {"distance_Å": 0.25, "screening": 0.167, "electrons": "30 σ, 33 π, 16 δ, 4 φ", "spin": 1, "S²": 0.76, "highest_filled_level_eV": -4.24, "dipole_D": -1.92, "spin_in_other_methods": {"Hartree–Fock": 3}, "next_configuration_eV": 0.37, "starts_tried": 10}, {"distance_Å": 0.3, "screening": 0.131, "electrons": "30 σ, 33 π, 16 δ, 4 φ", "spin": 1, "S²": 0.76, "highest_filled_level_eV": -3.97, "dipole_D": -2.4, "next_configuration_eV": 0.78, "starts_tried": 10}, {"distance_Å": 0.35, "screening": 0.102, "electrons": "30 σ, 33 π, 16 δ, 4 φ", "spin": 1, "S²": 0.77, "highest_filled_level_eV": -3.59, "dipole_D": -1.58, "starts_tried": 10}, {"distance_Å": 0.4, "screening": 0.0804, "electrons": "30 σ, 33 π, 16 δ, 4 φ", "spin": 1, "S²": 0.77, "highest_filled_level_eV": -3.38, "dipole_D": -0.81, "starts_tried": 9}, {"distance_Å": 0.45, "screening": 0.0642, "electrons": "30 σ, 33 π, 16 δ, 4 φ", "spin": 1, "S²": 0.76, "highest_filled_level_eV": -3.26, "dipole_D": -0.54, "next_configuration_eV": 1.0, "starts_tried": 9}, {"distance_Å": 0.5, "screening": 0.0519, "electrons": "30 σ, 33 π, 16 δ, 4 φ", "spin": 1, "S²": 0.76, "highest_filled_level_eV": -3.13, "dipole_D": -0.43, "next_configuration_eV": 0.79, "starts_tried": 9}, {"distance_Å": 0.6, "screening": 0.0341, "electrons": "31 σ, 32 π, 16 δ, 4 φ", "spin": 1, "S²": 0.75, "highest_filled_level_eV": -2.72, "dipole_D": -5.11, "next_configuration_eV": 0.81, "starts_tried": 8}, {"distance_Å": 0.7, "screening": 0.022, "electrons": "31 σ, 32 π, 16 δ, 4 φ", "spin": 1, "S²": 0.75, "highest_filled_level_eV": -3.68, "dipole_D": -3.75, "starts_tried": 6}, {"distance_Å": 0.8, "screening": 0.0139, "electrons": "31 σ, 32 π, 16 δ, 4 φ", "spin": 1, "S²": 0.75, "highest_filled_level_eV": -3.9, "dipole_D": -2.98, "starts_tried": 8}, {"distance_Å": 0.9, "screening": 0.00853, "electrons": "31 σ, 32 π, 16 δ, 4 φ", "spin": 1, "S²": 0.75, "highest_filled_level_eV": -4.2, "dipole_D": -2.2, "starts_tried": 11}, {"distance_Å": 1.0, "screening": 0.00502, "electrons": "31 σ, 32 π, 16 δ, 4 φ", "spin": 1, "S²": 0.75, "highest_filled_level_eV": -4.55, "dipole_D": -1.34, "starts_tried": 12}, {"distance_Å": 1.1, "screening": 0.00267, "electrons": "31 σ, 32 π, 16 δ, 4 φ", "spin": 1, "S²": 0.75, "highest_filled_level_eV": -4.39, "dipole_D": -0.45, "next_configuration_eV": 0.6, "starts_tried": 14}, {"distance_Å": 1.2, "screening": 0.00109, "electrons": "31 σ, 32 π, 16 δ, 4 φ", "spin": 1, "S²": 0.75, "highest_filled_level_eV": -4.33, "dipole_D": 0.39, "next_configuration_eV": 0.13, "starts_tried": 27}, {"distance_Å": 1.3, "screening": 1.67e-05, "electrons": "32 σ, 32 π, 15 δ, 4 φ", "spin": 1, "S²": 0.76, "highest_filled_level_eV": -5.38, "dipole_D": 0.09, "next_configuration_eV": 0.19, "starts_tried": 31}, {"distance_Å": 1.4, "screening": -0.000669, "electrons": "32 σ, 32 π, 15 δ, 4 φ", "spin": 1, "S²": 0.76, "highest_filled_level_eV": -5.56, "dipole_D": 0.75, "next_configuration_eV": 0.41, "starts_tried": 29}, {"distance_Å": 1.5, "screening": -0.00105, "electrons": "32 σ, 32 π, 15 δ, 4 φ", "spin": 1, "S²": 0.77, "highest_filled_level_eV": -5.68, "dipole_D": 1.29, "next_configuration_eV": 0.56, "starts_tried": 29}]}, "convergence_with_the_basis": [{"distance_Å": 0.3, "r²SCAN_eV": {"double_zeta": 3354.9, "triple_zeta": 3332.4, "quadruple_zeta": 3330.3}, "triple_over_quadruple_in_%": 0.1}, {"distance_Å": 0.7, "r²SCAN_eV": {"double_zeta": 246.1, "triple_zeta": 240.9, "quadruple_zeta": 240.0}, "triple_over_quadruple_in_%": 0.4}, {"distance_Å": 1.0, "r²SCAN_eV": {"double_zeta": 39.89, "triple_zeta": 38.43, "quadruple_zeta": 38.05}, "triple_over_quadruple_in_%": 1.0}, {"distance_Å": 1.2, "r²SCAN_eV": {"double_zeta": 7.573, "triple_zeta": 6.942, "quadruple_zeta": 6.81}, "triple_over_quadruple_in_%": 1.9}], "against_VASP": {"about": "How close VASP's PAW files can come. These are other runs than those above: r²SCAN without spin and with Fermi smearing of 0.3 eV, for the pair and its atoms, so that both codes treat spin and occupations alike. The values are free energies. VASP had its PBE-made files, a cubic box of 11 Å and the stated cutoff. Its error is against PySCF with all electrons, and includes those of its frozen cores, its overlapping spheres, its cutoff and its box, and that of PySCF's basis. The box's reached 3.5% in tests with Cs, at 3 eV. VASP's error is given as a percentage only where the all-electron repulsion is over 3 eV. A null is a run that didn't converge or finish, as VASP's may not where its spheres overlap far.", "values": [{"distance_Å": 0.8, "all_electrons_eV": 128.1, "VASP_eV": {"N and Os at 400 eV": 111.5, "N and Os_pv at 400 eV": 154.1, "N_h_GW and Os_sv_GW at 900 eV": 132.9}, "error_in_%": {"N and Os at 400 eV": -13.0, "N and Os_pv at 400 eV": 20.4, "N_h_GW and Os_sv_GW at 900 eV": 3.8}}, {"distance_Å": 0.9, "all_electrons_eV": 67.82, "VASP_eV": {"N and Os at 400 eV": 67.25, "N and Os_pv at 400 eV": 91.28, "N_h_GW and Os_sv_GW at 900 eV": 73.38}, "error_in_%": {"N and Os at 400 eV": -0.8, "N and Os_pv at 400 eV": 34.6, "N_h_GW and Os_sv_GW at 900 eV": 8.2}}, {"distance_Å": 1.0, "all_electrons_eV": 33.58, "VASP_eV": {"N and Os at 400 eV": 37.94, "N and Os_pv at 400 eV": 50.73, "N_h_GW and Os_sv_GW at 900 eV": 37.53}, "error_in_%": {"N and Os at 400 eV": 13.0, "N and Os_pv at 400 eV": 51.0, "N_h_GW and Os_sv_GW at 900 eV": 11.7}}, {"distance_Å": 1.1, "all_electrons_eV": 13.62, "VASP_eV": {"N and Os at 400 eV": 18.56, "N and Os_pv at 400 eV": 24.69, "N_h_GW and Os_sv_GW at 900 eV": 15.65}, "error_in_%": {"N and Os at 400 eV": 36.2, "N and Os_pv at 400 eV": 81.2, "N_h_GW and Os_sv_GW at 900 eV": 14.9}}, {"distance_Å": 1.2, "all_electrons_eV": 1.859, "VASP_eV": {"N and Os at 400 eV": 5.762, "N and Os_pv at 400 eV": 8.291, "N_h_GW and Os_sv_GW at 900 eV": 2.551}}, {"distance_Å": 1.3, "all_electrons_eV": -4.926, "VASP_eV": {"N and Os at 400 eV": -2.442, "N and Os_pv at 400 eV": -1.591, "N_h_GW and Os_sv_GW at 900 eV": -4.773}}, {"distance_Å": 1.4, "all_electrons_eV": -8.574, "VASP_eV": {"N and Os at 400 eV": -7.248, "N and Os_pv at 400 eV": -7.047, "N_h_GW and Os_sv_GW at 900 eV": -8.535}}, {"distance_Å": 1.5, "all_electrons_eV": -10.23, "VASP_eV": {"N and Os at 400 eV": -9.591, "N and Os_pv at 400 eV": -9.589, "N_h_GW and Os_sv_GW at 900 eV": -10.2}}, {"distance_Å": 1.6, "all_electrons_eV": -10.65, "VASP_eV": {"N and Os at 400 eV": -10.33, "N and Os_pv at 400 eV": -10.37, "N_h_GW and Os_sv_GW at 900 eV": -10.62}}, {"distance_Å": 1.8, "all_electrons_eV": -9.587, "VASP_eV": {"N and Os at 400 eV": -9.453, "N and Os_pv at 400 eV": -9.484, "N_h_GW and Os_sv_GW at 900 eV": -9.559}}, {"distance_Å": 2.0, "all_electrons_eV": -7.67, "VASP_eV": {"N and Os at 400 eV": -7.587, "N and Os_pv at 400 eV": -7.613, "N_h_GW and Os_sv_GW at 900 eV": -7.648}}]}, "run_times": ["a free atom's levels in PySCF, in r²SCAN and then Hartree–Fock, to choose its frozen core, 2 runs (1 atoms): 2 to 20 s each on 16 vCPUs (AMD EPYC).", "all-electron runs of a free atom in PySCF: a search of its configurations in r²SCAN, and then LDA, PBE0, ωB97M-V, Hartree–Fock, MP2 and CCSD(T), 2 runs (1 atoms): 7 to 469 s each on 16 vCPUs (AMD EPYC, Intel Xeon).", "all-electron runs of the pair at each distance in PySCF: a search of its configurations in r²SCAN, and then LDA, PBE0, ωB97M-V, Hartree–Fock, MP2 and CCSD(T) (2 atoms): 4,085 s on 32 vCPUs (Intel Xeon).", "a search of the pair's configurations, in all-electron Hartree–Fock in PySCF (2 atoms): 1,493 s on 16 vCPUs (AMD EPYC).", "all-electron runs of a free atom in PySCF, from each high-spin filling of its s and d orbitals: r²SCAN, LDA, PBE0, ωB97M-V, Hartree–Fock, MP2 and CCSD(T) (1 atoms): 828 s on 16 vCPUs (AMD EPYC).", "all-electron r²SCAN single points without spin in PySCF, of the pair and its atoms (2 atoms): 115 s on 16 vCPUs (Intel Xeon)."]}